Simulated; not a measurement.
{"formula": "ScSbTe3", "space_group": "Pnma", "property": "point defect", "of": {"defect": "Sc on Sb's site"}, "method": {"name": "HSE06 supercell at one k-point, with the atoms held where r²SCAN+rVV10 left them after a search in PBEsol, and corrected for its size", "program": "VASP 6.6.1, with our DFT code for the band gap and the permittivities, and pydefect 0.10.1 for the correction", "known_error": "This sort of defect wasn't checked systematically, but donors' levels deeper than 0.1 eV were 0.3 eV from measured ones on average, and anion vacancies' 0.5 eV."}, "notes": ["Charges from +2 to −2 were calculated, in a supercell of 60 atoms whose images lie 10.5 Å apart. There, at one mean-value k-point, away from Γ, VASP relaxed 15 defect structures with PBEsol, and then, with r²SCAN+rVV10, the best at each charge that the defect held. A relaxation stops, often at its first step in the second functional, once it is predicted to gain under 4 meV more in the first or 8 meV in the second, and that gain is counted. One that runs out of steps may have up to 50 meV left. The size correction (after Kumagai and Oba) uses a static permittivity of 19 to 35 by axis.", "VASP then ran HSE06 on one of the defect's structures and on the perfect cell, with the atoms held. Those are the states that were stable in r²SCAN or might become so, with any other spin that lay lowest in PBEsol but that neither of the two could hold, and the hybrid hasn't tested any other charge. The valence-band top is the perfect cell's highest level, moved by r²SCAN's step from its k-point to the true top, and the gap of 1.2 eV is HSE06's by our DFT code. These values leave out spin–orbit coupling, which narrows the ground state's gap by 0.16 eV.", "Where Sc has a partly filled d or f shell, its levels are less sure, since its structures and spins come from semilocal functionals, and a hybrid too can misplace such a shell.", "An electron that might trap itself beside it wasn't sought. Only the nearest neighbours are listed, so longer bonds may be left out.", "The remaining notes are on the crystal's structure and ground state.", "Without spin–orbit coupling, a narrow gap in r²SCAN+rVV10 of a compound of Sb, Te, Hg or Tl can be too wide as well as too narrow.", "With spin–orbit coupling a gap in r²SCAN+rVV10 is usually too narrow, so it needn't be nearer the real one than the gap without."], "caution": "The crystal's structure or ground state is in some doubt; see the notes after the results.", "structure": {"cell": {"a": 10.54, "b": 4.187, "c": 14.708}, "sites": [["Sc", "4c", 0.1518, 0.25, 0.0357], ["Sb", "4c", 0.047, 0.25, 0.6447], ["Te", "4c", 0.1666, 0.25, 0.4688], ["Te", "4c", 0.2885, 0.25, 0.2102], ["Te", "4c", 0.4944, 0.25, 0.6212]], "relaxed_in": "r²SCAN+rVV10", "starting_structure": "a calculated one from the Alexandria database"}, "values": {"host_band_gap_eV": 1.15, "stable_charges": [0], "transition_levels": []}, "ground_state": {"method": "r²SCAN+rVV10", "program": "our DFT code", "energy_above_hull_meV_per_atom": 21, "magnetic_order": "none"}, "notes_on_the_results": {"notes": ["The defect is neutral at every Fermi level, with no level found in the gap. No positive state was found to be stable in the gap. No negative state was found to be stable in the gap.", "Counting from the valence-band top, the study from r²SCAN+rVV10's energies, in the same gap, has no level in the gap.", "At a charge of 0, it has 5 Te at 2.77 to 3.03 Å, where Sb had 6 Te at 2.88 to 3.50 Å (of which 1 Te is now 4.07 Å away), and lies 0.6 Å off the site.", "The remaining notes are on the crystal's structure and ground state.", "The ground state's band edges weren't searched for again with spin–orbit coupling, so its gap with that may be too wide."]}, "run_times": {"this_property": ["Our DFT code, r²SCAN single point, 2 runs (20 atoms): 11 s (16 k-points) and 35 s (60 k-points) on 4 vCPUs.", "Our DFT code, r²SCAN single point with band energies, 2 runs (20 atoms, 48 k-points): 9 s (bands at 12 k-points) and 27 s (bands at 75 k-points) on 16 vCPUs (AMD EPYC).", "Our DFT code, r²SCAN single point with band energies (20 atoms, 32 k-points, bands at 4 k-points): 28 s on 4 vCPUs (Intel Xeon 6975P-C).", "Our DFT code, HSE06 single point with band energies (20 atoms, 24 k-points, bands at 5 k-points): 6.2 min on 32 vCPUs (AMD EPYC).", "Our DFT code, r²SCAN DFPT Γ-point phonons, permittivity and Born charges with their ground state (20 atoms, 48 k-points, 180-point k-mesh for the density and further k-points of its own for the field's response): 19 s on one H100 GPU.", "Our DFT code, r²SCAN DFPT Γ-point phonons with their ground state (20 atoms, 144 k-points): 6.0 min on 16 vCPUs (AMD EPYC).", "pydefect, finite-size charge corrections, 12 runs: 2 to 3 s each on 4 vCPUs (AMD EPYC), summing to 31 s.", "Its runs, timed or not, include those on the perfect crystal, and the semilocal search for the defect's structures."]}}